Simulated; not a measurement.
{"formula": "La2NiAl7Ge4", "space_group": "P-42_1m", "property": "relaxed structure and formation energy", "method": {"name": "r²SCAN", "program": "dft", "known_error": "On alloys and other crystals with few anions or none in our tests, it missed measured formation enthalpies by 0.05 eV per atom and volumes by 1.5% on average. Its competing phases and elements may have used any of our builds. Put on one zero, their energies agreed within 0.13 meV per atom in nine of ten, but about one magnetic run in fifty ended in another state."}, "notes": ["A learned potential took the relaxation's first steps, and DFT finished it. No distortion of lower symmetry was looked for, except any that an order of spins or orbitals brings, so the crystal may be unstable against one.", "The hull is built from a list of measured and predicted phases of these elements, in the same method. Most of those were relaxed by a learned potential and then loosely by DFT, which in a few left the potential's cell as it was.", "In our tests the cohesive energies of 22 transition metals missed by 0.4 eV per atom on average, and a compound carries its elements' errors in proportion.", "The states at the Fermi level are averaged over about 0.1 eV.", "A label such as Al1 counts that element's sites, in the structure's order.", "The formation energy is relative to double hcp La, ferromagnetic fcc Ni, fcc Al and diamond Ge.", "Our list of phases has no other structure of this formula, so none was compared."], "structure": {"cell": {"a": 5.938, "c": 15.547}, "sites": [["La", "4d", 0, 0, 0.2587], ["Ni", "2a", 0, 0, 0], ["Al", "2c", 0, 0.5, 0.3545], ["Al", "4e", 0.2096, 0.7096, 0.569], ["Al", "4e", 0.2459, 0.7459, 0.9168], ["Al", "4e", 0.2547, 0.7547, 0.0829], ["Ge", "2c", 0, 0.5, 0.1881], ["Ge", "2c", 0, 0.5, 0.8085], ["Ge", "4e", 0.2822, 0.7822, 0.4125]], "relaxed_in": "r²SCAN", "before_relaxation": {"source": "a guess, made by putting other elements into another crystal's structure, and relaxing or resizing it with learned potentials", "space_group": "P-42_1m", "cell": {"a": 5.937, "c": 15.425}, "sites": [["La", "4d", 0, 0, 0.2598], ["Ni", "2a", 0, 0, 0], ["Al", "2c", 0, 0.5, 0.3555], ["Al", "4e", 0.2084, 0.7084, 0.5685], ["Al", "4e", 0.2458, 0.7458, 0.9164], ["Al", "4e", 0.2539, 0.7539, 0.0836], ["Ge", "2c", 0, 0.5, 0.1879], ["Ge", "2c", 0, 0.5, 0.8079], ["Ge", "4e", 0.282, 0.782, 0.4114]]}}, "values": {"formation_energy_eV_per_atom": -0.51, "energy_above_hull_meV_per_atom": 12, "cohesive_energy_eV_per_atom": 4.31, "band_gap_eV": 0.0, "states_at_fermi_level_per_eV_per_atom": 0.23, "unenhanced_sommerfeld_coefficient_mJ_per_K2_per_mol_of_atoms": 0.54, "density_g_per_cm3": 4.94, "volume_Å3_per_atom": 19.58, "magnetic_order": "none", "dimensions_of_bonding": 3, "is_polar": false, "nearest_neighbours_Å": {"Ni–Al": 2.46, "Al–Ge": 2.51, "La–Ge": 3.15}, "neighbours": {"La": "6 Ge (2 at 3.15, 2 at 3.17 and 2 at 3.19 Å) and 8 Al at 3.32 to 3.45 Å", "Ni": "8 Al (4 at 2.46 and 4 at 2.47 Å) [cube]", "Al1": "3 Ge (2 at 2.54 and 1 at 2.59 Å), 2 Al at 2.71 Å and 4 La at 3.32 Å", "Al2": "3 Ge (1 at 2.51 and 2 at 2.55 Å), 1 Al at 2.71 Å and 2 La at 3.42 Å [2 more Ge at 3.41 Å]", "Al3 and Al4": "2 Ni at 2.46 to 2.47 Å, 5 Al (1 at 2.58 and 4 at 2.92 to 3.02 Å), 2 Ge at 2.66 to 2.69 Å and 2 La at 3.44 to 3.45 Å", "Ge1": "5 Al (1 at 2.59 and 4 at 2.69 Å) and 4 La at 3.17 Å", "Ge2": "4 Al at 2.66 Å and 4 La at 3.15 Å", "Ge3": "4 Al (1 at 2.51, 1 at 2.54 and 2 at 2.55 Å) and 2 La at 3.19 Å"}, "shortest_distances_of_other_pairs_Å": {"Ge–Ge": 3.66}, "lowest_mixture_of_other_formulas": [{"formula": "LaNiAl4Ge2", "space_group": "R-3m", "share_of_atoms": 0.571, "formation_energy_eV_per_atom": -0.57, "structure_is_by_analogy": true}, {"formula": "LaAl2Ge2", "space_group": "P-3m1", "share_of_atoms": 0.357, "formation_energy_eV_per_atom": -0.549, "structure_is_from": "the Materials Project"}, {"formula": "Al", "share_of_atoms": 0.071}], "energy_above_that_mixture_meV_per_atom": 12}, "notes_on_the_results": {"notes": ["The relaxed crystal is itself among the listed phases, one built by analogy with a form of Ce₂NiAl₇Ge₄.", "No moments survive from a start with parallel spins."]}, "run_times": {"relaxation_and_ground_state": ["The learned potential PET-OMat, first guess at the structure, which DFT may not use (28 atoms): 9 s on 4 vCPUs (Intel Xeon).", "r²SCAN single point, 2 runs (28 atoms): 30 s (72 k-points, light settings) and 42 s (16 k-points, spin-polarised) on 4 vCPUs (AMD EPYC).", "r²SCAN single point, 2 runs (28 atoms): 21 s (196 k-points) and 23 s (72 k-points, spin-polarised, light settings) on 16 vCPUs (AMD EPYC).", "r²SCAN relaxation (28 atoms, 100 k-points, 5 steps): 26 s on 16 vCPUs (AMD EPYC).", "r²SCAN single point with band energies (28 atoms, 100 k-points, bands at 63 k-points): 39 s on 16 vCPUs (AMD EPYC).", "Together these used 34 vCPU-minutes."]}}